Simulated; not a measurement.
{"series": "The ions of PtOClₙ, in the gas", "what_changes": "the number of Cl ligands, n", "about": "These values are gathered from the members' own records, and the series may have further members that aren't given here. A pair of members is compared in the methods that have both. The methods disagree on it if two put it in opposite orders, each by more than any stated margin, and it's otherwise too close to tell if one is within that margin. Signs are counted likewise. A percentage is null where the mean size is within the margin. Agreement between methods doesn't show that they're right.", "quantities": [{"quantity": "the vertical ionisation energy, in eV", "methods_and_checks": ["Single points in PySCF, in a triple-zeta basis with diffuse functions (quadruple zeta for CCSD(T)), on ωB97X-D3(BJ) structures, with a shared spin–orbit shift and, unless the value is vertical, zero-point energy. A member may never have been made. The check that follows covers only the members that are marked as within it. On 24 measured vertical ionisation energies of transition metals' compounds (d⁰ and d¹⁰ halides and oxides, metallocenes and two carbonyls), ωB97M-V is off by a mean of 0.22 eV (2.3%), which passes the limit of 5% that was set beforehand, as do its trends."], "members": [{"member": "PtO", "ωB97M-V": 9.63, "PBE0-D3(BJ)": 9.79, "r²SCAN-D4": 10.06, "B2GP-PLYP-D3(BJ)": 10.11, "CCSD(T)": 9.93}, {"member": "PtOCl", "note": "The methods disagree on the spin of PtOCl: the quartet is lower in ωB97M-V, by up to 0.03 eV. The relaxed PtOCl is taken as the doublet in every method. In ωB97M-V, PtOCl⁺ at the neutral's structure is a mixture of spins (⟨S²⟩ is 2.23, against 2.00 for a pure triplet), and no energy is corrected for that. Its own record has more doubts.", "ωB97M-V": 10.54, "PBE0-D3(BJ)": 10.46, "r²SCAN-D4": 10.46, "B2GP-PLYP-D3(BJ)": 10.74, "CCSD(T)": 10.63}, {"member": "PtOCl2", "note": "The methods disagree on the spin of PtOCl2: the singlet is lower in B2GP-PLYP-D3(BJ), by up to 0.18 eV. The relaxed PtOCl2 is taken as the triplet in every method. In ωB97M-V, PtOCl2⁺ at the neutral's structure is a mixture of spins (⟨S²⟩ is 0.97, against 0.75 for a pure doublet), and no energy is corrected for that. Its own record has more doubts."}]}, {"quantity": "the adiabatic ionisation energy, in eV", "methods_and_checks": ["Single points in PySCF, in a triple-zeta basis with diffuse functions (quadruple zeta for CCSD(T)), on ωB97X-D3(BJ) structures, with a shared spin–orbit shift and, unless the value is vertical, zero-point energy. A member may never have been made. Each ion has the lowest form that any start reached. Other isomers weren't searched for, and may lie lower. The check that follows covers only the members that are marked as within it. On 23 measured adiabatic ionisation energies of transition metals' compounds (small oxides, carbonyls, Cp compounds and three monofluorides), ωB97M-V is off by a mean of 0.22 eV (2.9%), which passes the limit of 5% that was set beforehand, as do its trends."], "members": [{"member": "PtO", "note": "It's within the check. ωB97M-V's adiabatic ionisation energy is 0.37 eV (4%) below the measured value that our check had for this molecule. CCSD(T) is within 0.07 eV of it.", "ωB97M-V": 9.63, "PBE0-D3(BJ)": 9.79, "r²SCAN-D4": 10.06, "B2GP-PLYP-D3(BJ)": 10.12, "CCSD(T)": 9.93}, {"member": "PtOCl", "note": "The methods disagree on the spin of PtOCl: the quartet is lower in ωB97M-V, by up to 0.03 eV. The relaxed PtOCl is taken as the doublet in every method. In ωB97M-V, PtOCl is a mixture of spins (⟨S²⟩ is 0.93, against 0.75 for a pure doublet), and no energy is corrected for that.", "ωB97M-V": 10.53, "PBE0-D3(BJ)": 10.44, "r²SCAN-D4": 10.43, "B2GP-PLYP-D3(BJ)": 10.43}, {"member": "PtOCl2", "note": "The methods disagree on the spin of PtOCl2: the singlet is lower in B2GP-PLYP-D3(BJ), by up to 0.18 eV. The relaxed PtOCl2 is taken as the triplet in every method.", "ωB97M-V": 10.03, "PBE0-D3(BJ)": 9.82, "r²SCAN-D4": 9.59, "B2GP-PLYP-D3(BJ)": 9.78, "CCSD(T)": 9.78}]}, {"quantity": "the adiabatic electron affinity, in eV", "methods_and_checks": ["Single points in PySCF, in a triple-zeta basis with diffuse functions (quadruple zeta for CCSD(T)), on ωB97X-D3(BJ) structures, with a shared spin–orbit shift and, unless the value is vertical, zero-point energy. A member may never have been made. Each ion has the lowest form that any start reached. Other isomers weren't searched for, and may lie lower. The check that follows covers only the members that are marked as within it. On 36 measured adiabatic electron affinities of transition metals' compounds (mostly oxides and carbonyls, with only two halides), ωB97M-V is off by a mean of 0.20 eV (9.8%), which passes the limit of 12% that was set beforehand, as do its trends."], "members": [{"member": "PtO", "note": "The spin–orbit shift, which is only rough for a transition metal's ions, is 0.24 eV for this value.", "ωB97M-V": 2.1, "PBE0-D3(BJ)": 2.08, "r²SCAN-D4": 2.08, "B2GP-PLYP-D3(BJ)": 2.04, "CCSD(T)": 2.2}, {"member": "PtOCl", "note": "The methods disagree on the spin of PtOCl: the quartet is lower in ωB97M-V, by up to 0.03 eV. The relaxed PtOCl is taken as the doublet in every method. In ωB97M-V, PtOCl is a mixture of spins (⟨S²⟩ is 0.93, against 0.75 for a pure doublet), and no energy is corrected for that.", "ωB97M-V": 3.57, "PBE0-D3(BJ)": 3.48, "r²SCAN-D4": 3.38, "B2GP-PLYP-D3(BJ)": 3.76, "CCSD(T)": 3.52}, {"member": "PtOCl2", "note": "The methods disagree on the spin of PtOCl2: the singlet is lower in B2GP-PLYP-D3(BJ), by up to 0.18 eV. The relaxed PtOCl2 is taken as the triplet in every method.", "ωB97M-V": 3.89, "PBE0-D3(BJ)": 3.65, "r²SCAN-D4": 3.45, "B2GP-PLYP-D3(BJ)": 3.58, "CCSD(T)": 3.84}], "agreement": {"margin": 0.05, "all methods": {"on_each_member's_sign": {"agree": 3, "disagree": 0}, "on_each_pair's_order": {"agree": 2, "disagree": 1}}, "PBE0-D3(BJ) against ωB97M-V": {"on_each_member's_sign": {"agree": 3, "disagree": 0}, "on_each_pair's_order": {"agree": 3, "disagree": 0}, "mean_difference": -0.117, "mean_absolute_difference_as_percent_of_the_mean_size": 3.7, "mean_absolute_difference_in_changes_between_members_as_percent_of_their_mean_size": 12.3}, "r²SCAN-D4 against ωB97M-V": {"on_each_member's_sign": {"agree": 3, "disagree": 0}, "on_each_pair's_order": {"agree": 3, "disagree": 0}, "mean_difference": -0.217, "mean_absolute_difference_as_percent_of_the_mean_size": 6.8, "mean_absolute_difference_in_changes_between_members_as_percent_of_their_mean_size": 23.5}, "B2GP-PLYP-D3(BJ) against ωB97M-V": {"on_each_member's_sign": {"agree": 3, "disagree": 0}, "on_each_pair's_order": {"agree": 2, "disagree": 1}, "mean_difference": -0.06, "mean_absolute_difference_as_percent_of_the_mean_size": 5.9, "mean_absolute_difference_in_changes_between_members_as_percent_of_their_mean_size": 27.9}, "CCSD(T) against ωB97M-V": {"on_each_member's_sign": {"agree": 3, "disagree": 0}, "on_each_pair's_order": {"agree": 3, "disagree": 0}, "mean_difference": 0.0, "mean_absolute_difference_as_percent_of_the_mean_size": 2.1, "mean_absolute_difference_in_changes_between_members_as_percent_of_their_mean_size": 8.4}}}, {"quantity": "the peak of the total cross section for ionisation by electrons, in Å²", "methods_and_checks": ["The binary-encounter-Bethe (BEB) model, on PySCF's Hartree–Fock orbitals with its threshold moved to DFT's ionisation energy, or on G₀W₀'s levels from ωB97X-D3(BJ). Both have core potentials beyond Ne. On 1 measured peak cross section of a transition metal's compound, BEB on Hartree–Fock's levels is off by 0.30 Å² (2.0%), but that is too few to judge."], "members": [{"member": "PtO", "BEB on Hartree–Fock's levels": 7.17, "BEB on G₀W₀'s levels": 8.34}, {"member": "PtOCl", "note": "The methods disagree on the spin of PtOCl: the quartet is lower in ωB97M-V, by up to 0.03 eV. The relaxed PtOCl is taken as the doublet in every method. In ωB97M-V, PtOCl is a mixture of spins (⟨S²⟩ is 0.93, against 0.75 for a pure doublet), and no energy is corrected for that.", "BEB on Hartree–Fock's levels": 9.31, "BEB on G₀W₀'s levels": 10.5}, {"member": "PtOCl2", "note": "The methods disagree on the spin of PtOCl2: the singlet is lower in B2GP-PLYP-D3(BJ), by up to 0.18 eV. The relaxed PtOCl2 is taken as the triplet in every method.", "BEB on Hartree–Fock's levels": 11.7, "BEB on G₀W₀'s levels": 13.7}], "agreement": {"BEB on G₀W₀'s levels against BEB on Hartree–Fock's levels": {"on_each_member's_sign": {"agree": 3, "disagree": 0}, "on_each_pair's_order": {"agree": 3, "disagree": 0}, "mean_difference": 1.45, "mean_absolute_difference_as_percent_of_the_mean_size": 15.5, "mean_absolute_difference_in_changes_between_members_as_percent_of_their_mean_size": 18.3}}}, {"quantity": "the mean static electronic polarisability, in Å³", "methods_and_checks": ["ωB97M-V without its VV10 term, in PySCF, with all electrons in x2c-TZVPPall and diffuse functions. The polarisability is the electronic part alone, from the dipole in small static fields. The check that follows covers only the members that are marked as within it. On 16 measured polarisabilities (of hydrides, halides, three metallocenes and OsO4), ωB97M-V is off by a mean of 0.31 Å³ (3.6%), which passes the limit of 6% that was set beforehand, as do its trends."], "members": [{"member": "PtO", "ωB97M-V": 6.37}, {"member": "PtOCl", "note": "The methods disagree on the spin of PtOCl: the quartet is lower in ωB97M-V, by up to 0.03 eV. The relaxed PtOCl is taken as the doublet in every method. In ωB97M-V, PtOCl is a mixture of spins (⟨S²⟩ is 0.93, against 0.75 for a pure doublet), and no energy is corrected for that.", "ωB97M-V": 8.3}, {"member": "PtOCl2", "note": "The methods disagree on the spin of PtOCl2: the singlet is lower in B2GP-PLYP-D3(BJ), by up to 0.18 eV. The relaxed PtOCl2 is taken as the triplet in every method.", "ωB97M-V": 10.9}]}]}